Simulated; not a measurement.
{"formula": "BaPo(BO3)2", "space_group": "R-3", "property": "effective masses", "method": {"name": "r²SCAN without spin–orbit coupling or phonons, as the bare bands' conductivity masses, averaged over each edge's carriers at 300 K", "program": "The DFT code and BoltzTraP2 26.3.1"}, "notes": ["A carrier's mass is the harmonic mean over directions.", "The distance to the next band is the least at one k-point, among the states within 0.1 eV of the edge.", "Spin–orbit coupling on its heavy atoms can change the masses markedly.", "Coordinates of k are in the reciprocal axes of the conventional cell.", "The remaining notes are on the crystal's structure and ground state.", "Nearly all the compounds of Po from which the hull is built are copies of like elements' compounds, so a missing competing phase is likelier than usual.", "Without spin–orbit coupling, the gap in r²SCAN of a compound of Pb, Bi or Po can be far wider than the real one, as it is in PbTe and Bi₂Te₃.", "With spin–orbit coupling a gap in r²SCAN is usually too narrow, so it needn't be nearer the real one than the gap without."], "caution": "Some of these results are doubtful; see the notes after them.", "values": {"electron_mass_mₑ": 0.84, "electron_masses_by_direction_mₑ": {"in the ab plane": 0.7, "along c": 1.4}, "electron_density_of_states_mass_mₑ": 1.9, "effective_density_of_conduction_states_at_300_K_per_cm3": 6.7e+19, "conduction_bottom_at": "zone-boundary point k = (0.5, 0, 0.5)", "distance_to_the_next_conduction_band_eV": 1.1, "hole_mass_mₑ": 3.8, "hole_masses_by_direction_mₑ": {"in the ab plane": 4.3, "along c": 3.0}, "hole_density_of_states_mass_mₑ": 13, "effective_density_of_valence_states_at_300_K_per_cm3": 1.2e+21, "valence_top_at": "near k = (0.4, −0.04, 0.34)", "distance_to_the_next_valence_band_eV": 0.78}, "structure": {"cell": {"a": 5.2, "c": 18.345}, "sites": [["Ba", "3a", 0, 0, 0], ["B", "6c", 0, 0, 0.2374], ["Po", "3b", 0, 0, 0.5], ["O", "18f", 0.0468, 0.2852, 0.24]], "relaxed_in": "r²SCAN", "starting_structure": "a guess, made by putting other elements into another crystal's structure, with its cell estimated from like compounds, by learned potentials and a fit to DFT's volumes"}, "ground_state": {"method": "r²SCAN", "program": "dft", "energy_above_hull_meV_per_atom": 20, "magnetic_order": "none"}, "notes_on_the_results": {"notes": ["The valence band comes within 0.02 eV of its top at the zone-boundary point k = (0.5, 0, 0.5) too."], "on_the_method": {"known_error": "We have no test on bands as narrow as its holes', whose masses depend strongly on the functional, and whose real carriers often hop as small polarons."}}, "run_times": {"this_property": ["r²SCAN single point with band energies, 2 runs (10 atoms, 81 k-points): 7 s (bands at 1 k-point) and 13 s (bands at 74 k-points) on 4 vCPUs (Intel Xeon).", "r²SCAN single point with band energies, 4 runs (10 atoms, 81 k-points): from 5 s (bands at 254 k-points) to 11 s (bands at 320 k-points) on 16 vCPUs, summing to 31 s.", "BoltzTraP2, band interpolation and Boltzmann transport (10 atoms, 2 bands, 557 irreducible k-points): 7 s on 4 vCPUs (AMD EPYC).", "Together these used 10 vCPU-minutes."]}}